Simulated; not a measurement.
{"formula": "Cu6TiMoSe8", "space_group": "P-42m", "property": "lattice thermal conductivity", "of": {"temperature_K": 300}, "method": {"name": "the phonons' Boltzmann equation with three-phonon, four-phonon and isotope scattering but none by electrons, and wave-like tunnelling between branches, on forces from r²SCAN", "program": "The DFT code, phono3py 4.13 and FourPhonon 1.3, with our own scripts for the force constants", "known_error": "In our test on six metals, against the lattice's part in published calculations that have the electrons' scattering, three came within 15% and three were about 2 to 4 times too high, and four carbides and nitrides that we checked for their high values were 4 to 9 times too high."}, "notes": ["The crystal is taken as perfectly ordered, and any mixing of its elements on one kind of site, as in a solid solution, would usually lower the conductivity, and greatly if their masses differ widely.", "The conductivity is a mean over directions, for the perfect lattice as it is at 0 K, whether or not that survives to this temperature.", "The force constants were fitted to the forces in 86 randomly displaced supercells, without the long-range forces of Born charges, which need a gap.", "In r²SCAN the crystal has no gap, or one of under 0.1 eV. Heat that electrons carry, which is most of a good metal's, is left out, and so is their scattering of phonons. In our test, InAs, InSb and black phosphorus, whose calculated gaps are under 0.1 eV, came within 13% of their measured conductivities. Cu, TiC and θ-TaN came within 15% of the lattice's part in published calculations that have that scattering, but W was 4 times as high. Al was about 2 to 3.5 times as high as published even without it. TiN, HfN, TaC and NbC, which were checked for their high values, were 4 to 9 times as high as published lattice parts.", "The strongest bonds set the cubic forces' share, which says little of a loosely held atom.", "The carriers' medians are weighted by the heat that each mode carries, and that of the free path needn't be the product of the other two. These medians follow whichever modes still carry the heat, so more scattering can raise them.", "Branches are counted from the lowest at each wavevector.", "The phonons' mesh has 405 wavevectors, and a listed mode's share of the heat is that of all its equivalent wavevectors together. The modes nearest Γ also stand for the longer waves that the mesh misses, so their shares, and those of the lowest frequencies, depend on the mesh.", "Tunnelling between branches is in the conductivity, and is left out of the shares of the heat and of the medians.", "An element's sites are numbered in the order in which the structure lists them.", "The heat capacity and the diffusivity too are the vibrations' alone.", "The supercells' electrons are smeared by 0.2 eV, which weakens any anomaly that comes from the Fermi surface.", "Wavevectors q are in the reciprocal axes of the conventional cell.", "The remaining notes are on the crystal's structure and ground state.", "r²SCAN puts Cu's and Ag's filled d levels too high, so such a compound's gap is typically 0.6 to 1.1 eV too narrow, and can close."], "values": {"conductivity_W_per_m_K": 5.2, "conductivity_by_axis_W_per_m_K": {"a": 5.1, "b": 5.1, "c": 5.3}, "isotopically_pure_conductivity_W_per_m_K": 5.3, "conductivity_in_100_nm_grains_W_per_m_K": 2.7, "conductivity_by_axis_within_one_100_nm_grain_W_per_m_K": {"a": 2.7, "b": 2.7, "c": 2.6}, "frequency_below_which_heat_is_carried_in_100_nm_grains_cm-1": {"50%": 46, "90%": 79}, "percent_of_heat_by_the_lowest_three_branches_in_100_nm_grains": 53, "lattice_thermal_diffusivity_mm2_per_s": 2.9, "isochoric_heat_capacity_MJ_per_m3_K": 1.77, "heat_carriers": {"median_free_path_nm": 90, "median_speed_km_per_s": 1.8, "median_lifetime_ps": 40, "percent_of_heat_capacity_that_carries_half_the_heat": 0.81}, "frequency_below_which_heat_is_carried_cm-1": {"50%": 32, "90%": 66}, "percent_of_heat_by_frequency_cm-1": {"0 to 20": 13, "20 to 30": 29, "30 to 40": 19, "40 to 50": 16, "50 to 60": 9, "60 to 70": 5, "70 to 80": 3, "80 to 90": 2, "over 90": 3}, "percent_of_heat_by_branch": {"1": 24, "2": 23, "3": 21, "4": 8, "5": 11, "6": 3, "7 to 48": 10}, "modes_that_carry_the_most_heat": [{"branch": 3, "at": "q = (1/9, 0, 0)", "equivalent_wavevectors": 4, "frequency_cm-1": 24, "speed_km_per_s": 3.6, "lifetime_ps": 100, "percent_of_heat": 5.7}, {"branch": 1, "at": "q = (1/9, 0, 1/5)", "equivalent_wavevectors": 8, "frequency_cm-1": 17, "speed_km_per_s": 1.9, "lifetime_ps": 160, "percent_of_heat": 4.2}, {"branch": 2, "at": "q = (1/9, 0, 1/5)", "equivalent_wavevectors": 8, "frequency_cm-1": 20, "speed_km_per_s": 2.2, "lifetime_ps": 110, "percent_of_heat": 4.0}, {"branch": 3, "at": "q = (1/9, 0, 1/5)", "equivalent_wavevectors": 8, "frequency_cm-1": 30, "speed_km_per_s": 3.2, "lifetime_ps": 52, "percent_of_heat": 3.8}, {"branch": 3, "at": "q = (0, 0, 1/5)", "equivalent_wavevectors": 2, "frequency_cm-1": 23, "speed_km_per_s": 3.7, "lifetime_ps": 140, "percent_of_heat": 3.7}, {"branch": 2, "at": "q = (1/9, 1/9, 1/5)", "equivalent_wavevectors": 8, "frequency_cm-1": 24, "speed_km_per_s": 2.0, "lifetime_ps": 88, "percent_of_heat": 2.4}, {"branch": 1, "at": "q = (1/9, 1/9, 1/5)", "equivalent_wavevectors": 8, "frequency_cm-1": 23, "speed_km_per_s": 2.0, "lifetime_ps": 91, "percent_of_heat": 2.3}, {"branch": 2, "at": "q = (1/9, 0, 0)", "equivalent_wavevectors": 4, "frequency_cm-1": 13, "speed_km_per_s": 1.8, "lifetime_ps": 160, "percent_of_heat": 2.3}], "heat_capacity_weighted_anharmonic_linewidth_percent_of_frequency": 1.4, "cubic_forces_at_classical_thermal_displacements_percent_of_harmonic": 20, "four_phonon_percent_of_heat_carrying_phonons_scattering": 9, "tunnelling_percent_of_conductivity": 2}, "structure": {"cell": {"a": 5.605, "c": 11.167}, "sites": [["Cu", "2e", 0.5, 0, 0], ["Cu", "2f", 0.5, 0, 0.5], ["Cu", "2g", 0, 0, 0.2494], ["Ti", "1a", 0, 0, 0], ["Mo", "1c", 0, 0, 0.5], ["Se", "4n", 0.2461, 0.2461, 0.3748], ["Se", "4n", 0.2499, 0.2499, 0.8746]], "relaxed_in": "r²SCAN", "starting_structure": "a calculated one, made by putting other elements into a structure from the Materials Project or the Crystallography Open Database and relaxing it with the learned potential PET-OMat"}, "ground_state": {"method": "r²SCAN", "program": "dft", "energy_above_hull_meV_per_atom": 0, "magnetic_order": "none"}, "notes_on_the_results": {"notes": ["The conductivity would be 11% higher without four-phonon scattering, and 1% lower in the relaxation-time approximation.", "Our own correction for the longest sound waves, which phono3py's mesh samples poorly, gives 15% of the conductivity.", "The grains' walls are taken to scatter every phonon. The conductivity in grains includes 0.08 W/(m K) of tunnelling, which was calculated again with the walls' scattering added to the modes' widths. The values by axis within one grain include tunnelling.", "By the fitted force constants, the lowest optical mode at Γ is 39 cm⁻¹, moving the atoms mostly perpendicular to c, with 54% of its kinetic energy on Se (29% on Se2 and 25% on Se1) and 35% on Cu (19% on Cu1 and 16% on Cu2); and the lowest mode of the waves that double the cell, at Z, is 25 cm⁻¹, moving the atoms mostly perpendicular to c, with 53% of its kinetic energy on Se (48% on Se1), 33% on Cu (23% on Cu2) and 15% on Mo. Under 40 cm⁻¹ the fit can be off by tens of cm⁻¹, and can hide a weak instability. A mode can be low because its atoms are heavy, so these shares needn't show which atom is held most loosely.", "A separate calculation of its harmonic spectrum, by frozen waves, found no imaginary mode at its own wavevectors."]}, "run_times": {"this_property": ["Drawing of randomly displaced supercells: 1 s on 4 vCPUs (AMD EPYC).", "r²SCAN single point, 90 runs: from 24 s (48 atoms, 18 k-points) to 5.7 min (80 atoms, 3×3×3 k-mesh) on 16 vCPUs, summing to 2.2 h.", "phono3py and FourPhonon, phonon Boltzmann transport with three-phonon scattering and randomly sampled four-phonon processes, after a fit of force constants to given forces (16 atoms, 405 three-phonon q-points): 2.5 min on 16 vCPUs (Intel Xeon).", "Together these used 36 vCPU-hours."]}}